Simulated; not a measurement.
{"material": "Na(110) on Nb-ended NbB₂(0001) (aluminium diboride structure)", "family": "metal films on borides", "design": {"metal": "Na(110)", "substrate": "NbB2(0001):Nb"}, "interface": "Na(110) on Nb-ended NbB₂(0001) (aluminium diboride structure)", "metal_structure": "bcc", "model": "A clean film on a clean face, at 0 K. It is strained to a common cell with at least six of its atoms to a layer, and never to a smaller one or a multiple of that, even where the two lattices match, so it usually meets the face at many different sites. The work of adhesion is the work to part them, or twice the metal's surface energy if that is less. The contact angle follows from it by the Young–Dupré equation.", "method": "r²SCAN+rVV10 with PAW at 450 eV, in the DFT code. The learned potential PET-MAD searched for the face's reconstruction and the film's placing, and DFT relaxed the lowest that it found, with the ceramic's lower half held and the film's outer layers rigid. There is no dipole correction. Each material's crystal and surface energy, and an insulator's band edges, were calculated once beforehand, and aren't among this design's timed runs.", "check_against_measurements": {"summary": "The work of adhesion was compared with published wetting, mostly read at second hand (Samsonov 1973, Passerone 2006 and 2007, and others). Nearly all is of liquid drops, whose works were divided by 0.78, the median ratio of the liquids' measured tensions to the calculated surface energies. On 18 pairs, changes were 1.21 J/m² off, against 1.36 for predicting none. All 18 were calculated to wet fully, though 13 were measured at over 90°, perhaps on oxidised faces. Each value is then twice the metal's surface energy, whatever the substrate. With one disputed pair, Cu on TiB₂, the method is no better than predicting no change. The height is unchecked. Those pairs are all on TiB₂, ZrB₂ and HfB₂, so the other borides are unchecked, as are films of Sb, Bi and compounds.", "properties": {"work of adhesion": {"bar": "missed, with an error in a change of 1.21 J/m² where at most 0.45 was allowed, and 55% of signs right where 80% were needed", "least_change_taken_as_resolved": "1.3 J/m²"}}}, "work_of_adhesion_J_per_m2": 0.53, "work_to_part_J_per_m2": 1.44, "work_to_part_before_sides_relax_J_per_m2": 1.46, "work_to_part_by_PET_MAD_J_per_m2": 1.08, "given_back_as_sides_relax_J_per_m2": {"film": 0.01, "ceramic": 0.01}, "contact_angle_degrees": 0, "metal_surface_energy_J_per_m2": 0.26, "ceramic_surface_energy_mean_of_both_faces_J_per_m2": 3.32, "first_layer_above_highest_ceramic_atom_angstrom": 2.88, "first_layer_to_nearest_ceramic_atom": {"Na–B": {"least_angstrom": 4.4, "mean_angstrom": 4.49, "film_atoms": 6, "film_atoms_near_the_least": 6, "near_means_within_angstrom": 0.35}, "Na–Nb": {"least_angstrom": 3.03, "mean_angstrom": 3.16, "film_atoms": 6, "film_atoms_near_the_least": 6, "near_means_within_angstrom": 0.35}}, "in_the_top_angstrom_of_a_cell_of_the_bare_face": "1 Nb", "area_angstrom2": 74.9, "film_principal_strains": [0.0278, -0.0307], "angle_as_laid_between_film_shortest_in_plane_bond_and_face_shortest_repeat_degrees": 13.9, "k_mesh": [3, 3, 1], "structure_relaxed_by_PET_MAD": {"cell_angstrom": [[-1.55, 8.053, 0.0], [-9.299, 0.0, 0.0], [0.0, 0.0, 31.207]], "elements": ["B", "B", "B", "B", "B", "B", "B", "B", "B", "B", "B", "B", "B", "B", "B", "B", "B", "B", "Nb", "Nb", "Nb", "Nb", "Nb", "Nb", "Nb", "Nb", "Nb", "B", "B", "B", "B", "B", "B", "B", "B", "B", "B", "B", "B", "B", "B", "B", "B", "B", "B", "Nb", "Nb", "Nb", "Nb", "Nb", "Nb", "Nb", "Nb", "Nb", "B", "B", "B", "B", "B", "B", "B", "B", "B", "B", "B", "B", "B", "B", "B", "B", "B", "B", "Nb", "Nb", "Nb", "Nb", "Nb", "Nb", "Nb", "Nb", "Nb", "Na", "Na", "Na", "Na", "Na", "Na", "Na", "Na", "Na", "Na", "Na", "Na", "Na", "Na", "Na", "Na", "Na", "Na", "Na", "Na", "Na", "Na", "Na", "Na"], "positions_angstrom": [[-6.2, 1.789, 5.5], [-7.75, 4.474, 5.5], [-9.299, 7.158, 5.5], [-3.1, 1.789, 5.5], [-4.65, 4.474, 5.5], [-6.2, 7.158, 5.5], [-9.299, 1.789, 5.5], [-1.55, 4.474, 5.5], [-3.1, 7.158, 5.5], [-4.65, 0.894, 5.5], [-6.199, 3.579, 5.5], [-7.749, 6.263, 5.5], [-1.55, 0.894, 5.5], [-3.1, 3.579, 5.5], [-4.65, 6.263, 5.5], [-7.749, 0.894, 5.5], [-9.299, 3.579, 5.5], [-1.55, 6.263, 5.5], [-7.749, 8.053, 7.157], [-7.749, 2.684, 7.157], [-9.299, 5.368, 7.157], [-4.65, 8.053, 7.157], [-4.65, 2.684, 7.157], [-6.199, 5.368, 7.157], [-1.55, 8.053, 7.157], [-1.55, 2.684, 7.157], [-3.1, 5.368, 7.157], [-6.199, 1.79, 8.788], [-7.749, 4.474, 8.788], [-9.299, 7.158, 8.788], [-3.1, 1.79, 8.788], [-4.65, 4.474, 8.788], [-6.199, 7.158, 8.788], [-9.299, 1.79, 8.788], [-1.55, 4.474, 8.788], [-3.1, 7.158, 8.788], [-4.65, 0.895, 8.788], [-6.199, 3.579, 8.788], [-7.749, 6.264, 8.788], [-1.55, 0.895, 8.788], [-3.1, 3.579, 8.788], [-4.65, 6.264, 8.788], [-7.749, 0.895, 8.788], [-9.299, 3.579, 8.788], [-1.55, 6.264, 8.788], [-6.194, 0.003, 10.461], [-7.748, 2.688, 10.456], [-9.299, 5.372, 10.459], [-3.099, 0.0, 10.463], [-4.647, 2.689, 10.464], [-6.198, 5.373, 10.464], [0.001, -0.001, 10.457], [-1.553, 2.686, 10.46], [-3.1, 5.37, 10.464], [-6.193, 1.795, 12.13], [-7.752, 4.48, 12.126], [-9.292, 7.158, 12.132], [-3.102, 1.791, 12.145], [-4.648, 4.479, 12.146], [-6.198, 7.161, 12.148], [-9.306, 1.788, 12.117], [-1.554, 4.472, 12.14], [-3.098, 7.157, 12.138], [-4.645, 0.899, 12.145], [-6.197, 3.585, 12.134], [-7.746, 6.271, 12.142], [-1.553, 0.892, 12.134], [-3.1, 3.58, 12.147], [-4.651, 6.264, 12.149], [-7.743, 0.896, 12.118], [-9.308, 3.584, 12.125], [-1.548, 6.264, 12.133], [-7.748, 8.078, 13.669], [-7.77, 2.683, 13.623], [-9.3, 5.366, 13.668], [-4.638, 8.047, 13.677], [-4.658, 2.697, 13.678], [-6.215, 5.358, 13.675], [-1.524, 8.059, 13.643], [-1.544, 2.666, 13.668], [-3.089, 5.378, 13.678], [-8.292, 6.726, 16.519], [-11.692, 8.07, 16.537], [-14.845, 9.39, 16.546], [-8.752, 10.746, 16.494], [-12.209, 12.096, 16.517], [-14.05, 5.394, 16.54], [-7.69, 4.758, 19.69], [-11.061, 6.119, 19.702], [-14.428, 7.45, 19.724], [-8.471, 8.81, 19.716], [-11.839, 10.126, 19.726], [-15.17, 11.479, 19.731], [-8.118, 6.811, 22.731], [-11.476, 8.153, 22.731], [-14.834, 9.496, 22.731], [-8.893, 10.838, 22.731], [-12.251, 12.18, 22.731], [-14.059, 5.469, 22.731], [-7.73, 4.798, 25.707], [-11.088, 6.14, 25.707], [-14.446, 7.482, 25.707], [-8.505, 8.824, 25.707], [-11.863, 10.167, 25.707], [-15.221, 11.509, 25.707]]}, "structure_relaxed_by_DFT": {"cell_angstrom": [[-1.55, 8.053, 0.0], [-9.299, 0.0, 0.0], [0.0, 0.0, 31.207]], "elements": ["B", "B", "B", "B", "B", "B", "B", "B", "B", "B", "B", "B", "B", "B", "B", "B", "B", "B", "Nb", "Nb", "Nb", "Nb", "Nb", "Nb", "Nb", "Nb", "Nb", "B", "B", "B", "B", "B", "B", "B", "B", "B", "B", "B", "B", "B", "B", "B", "B", "B", "B", "Nb", "Nb", "Nb", "Nb", "Nb", "Nb", "Nb", "Nb", "Nb", "B", "B", "B", "B", "B", "B", "B", "B", "B", "B", "B", "B", "B", "B", "B", "B", "B", "B", "Nb", "Nb", "Nb", "Nb", "Nb", "Nb", "Nb", "Nb", "Nb", "Na", "Na", "Na", "Na", "Na", "Na", "Na", "Na", "Na", "Na", "Na", "Na", "Na", "Na", "Na", "Na", "Na", "Na", "Na", "Na", "Na", "Na", "Na", "Na"], "positions_angstrom": [[-6.2, 1.789, 5.5], [-7.75, 4.474, 5.5], [-9.299, 7.158, 5.5], [-3.1, 1.789, 5.5], [-4.65, 4.474, 5.5], [-6.2, 7.158, 5.5], [-9.299, 1.789, 5.5], [-1.55, 4.474, 5.5], [-3.1, 7.158, 5.5], [-4.65, 0.894, 5.5], [-6.199, 3.579, 5.5], [-7.749, 6.263, 5.5], [-1.55, 0.894, 5.5], [-3.1, 3.579, 5.5], [-4.65, 6.263, 5.5], [-7.749, 0.894, 5.5], [-9.299, 3.579, 5.5], [-1.55, 6.263, 5.5], [-7.749, 8.053, 7.157], [-7.749, 2.684, 7.157], [-9.299, 5.368, 7.157], [-4.65, 8.053, 7.157], [-4.65, 2.684, 7.157], [-6.199, 5.368, 7.157], [-1.55, 8.053, 7.157], [-1.55, 2.684, 7.157], [-3.1, 5.368, 7.157], [-6.199, 1.79, 8.788], [-7.749, 4.474, 8.788], [-9.299, 7.158, 8.788], [-3.1, 1.79, 8.788], [-4.65, 4.474, 8.788], [-6.199, 7.158, 8.788], [-9.299, 1.79, 8.788], [-1.55, 4.474, 8.788], [-3.1, 7.158, 8.788], [-4.65, 0.895, 8.788], [-6.199, 3.579, 8.788], [-7.749, 6.264, 8.788], [-1.55, 0.895, 8.788], [-3.1, 3.579, 8.788], [-4.65, 6.264, 8.788], [-7.749, 0.895, 8.788], [-9.299, 3.579, 8.788], [-1.55, 6.264, 8.788], [-6.198, -0.0, 10.446], [-7.75, 2.684, 10.442], [-9.3, 5.368, 10.446], [-3.1, -0.001, 10.449], [-4.65, 2.685, 10.448], [-6.199, 5.369, 10.447], [-0.002, -0.002, 10.444], [-1.553, 2.683, 10.448], [-3.102, 5.367, 10.448], [-6.196, 1.793, 12.115], [-7.752, 4.476, 12.112], [-9.293, 7.155, 12.115], [-3.104, 1.787, 12.13], [-4.649, 4.477, 12.129], [-6.199, 7.16, 12.126], [-9.304, 1.785, 12.111], [-1.553, 4.468, 12.125], [-3.1, 7.154, 12.123], [-4.647, 0.898, 12.129], [-6.2, 3.584, 12.117], [-7.75, 6.268, 12.122], [-1.555, 0.889, 12.122], [-3.102, 3.579, 12.129], [-4.653, 6.262, 12.129], [-7.746, 0.895, 12.108], [-9.307, 3.579, 12.114], [-1.551, 6.259, 12.116], [-7.748, 8.072, 13.632], [-7.763, 2.684, 13.597], [-9.301, 5.364, 13.628], [-4.647, 8.04, 13.644], [-4.659, 2.701, 13.642], [-6.219, 5.368, 13.634], [-1.53, 8.047, 13.607], [-1.552, 2.665, 13.634], [-3.089, 5.373, 13.643], [-8.209, 6.731, 16.498], [-11.653, 8.112, 16.544], [-14.864, 9.39, 16.517], [-8.76, 10.777, 16.57], [-12.26, 12.155, 16.51], [-14.062, 5.421, 16.519], [-7.701, 4.778, 19.675], [-11.066, 6.125, 19.673], [-14.417, 7.462, 19.685], [-8.476, 8.795, 19.689], [-11.834, 10.152, 19.681], [-15.194, 11.482, 19.66], [-8.114, 6.798, 22.736], [-11.472, 8.14, 22.736], [-14.83, 9.482, 22.736], [-8.889, 10.824, 22.736], [-12.247, 12.167, 22.736], [-14.055, 5.456, 22.736], [-7.726, 4.784, 25.712], [-11.084, 6.127, 25.712], [-14.442, 7.469, 25.712], [-8.501, 8.811, 25.712], [-11.859, 10.153, 25.712], [-15.217, 11.496, 25.712]]}, "work_of_adhesion_is_capped": "The calculated work to part is larger than the metal's own work of cohesion, so the work of adhesion is the latter. The work to part is the interface's, and a margin of under about 0.1 J/m² doesn't settle which would break first.", "run_times": ["search of a film's placings with PET-MAD (105 atoms): 52 s on 16 vCPUs (AMD EPYC).", "r²SCAN+rVV10 relaxation of a slab, 5 runs (24 to 105 atoms): 32 to 129 s each on 16 vCPUs (AMD EPYC, Intel Xeon)."]}